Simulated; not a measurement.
{"material": "TiAl on diamond(111)", "family": "contacts to diamond", "design": {"semiconductor": "diamond", "face": "(111)", "contact": "TiAl", "termination": null}, "name": "TiAl on diamond(111)", "semiconductor": "diamond", "semiconductor_face": "(111)", "contact": "TiAl", "contact_structure": "L1₀", "contact_space_group": "P4/mmm", "spin": "none, so any magnetic order is left out", "terminating_element": null, "segregated_element": null, "method": "Periodic cells of alternating semiconductor and contact, each with two interfaces and its own orientation of the contact, which takes the strain. The learned potential PET-MAD chose each cell's endings and arrangement. Our DFT code then relaxed all but the semiconductor's middle in r²SCAN (PAW, 480 eV). A barrier joins r²SCAN's Fermi level to the bulk's HSE06 band edges through the electrostatic potential in that middle, with spin–orbit coupling in the valence edge. It and the interface energy are means of the cell's two interfaces. The interface energy is against the bulk semiconductor and the strained contact, whose strain energy is the learned potential's, at the chemical potentials given, which are in the middle of any range that is left free, and against the pure element for any added atoms. That with no reservoir has each cell at the potentials that favour it least, of those that the two crystals allow. A relaxation has settled once its forces are under 0.12 eV/Å and the next step promises under 0.03 eV, or once they are under 0.35 eV/Å and two steps have gained under 0.03 eV.", "check_against_measurements": {"summary": "This method failed its comparison with measurements on such contacts. Against published hole barriers of 38 contacts on bare or terminated diamond, it was 0.62 eV off (root mean square), and 0.31 eV too high on average. The difference between two contacts or terminations was 0.66 eV off, which ties with the 0.67 eV of predicting none. Compounds and interface energies are unchecked. That comparison came before terminated faces were made to keep their order, and a rerun of most of those cases was no better. The calculated gap is 5.30 eV, against a measured 5.47 (as quoted by Baumann and Nemanich, Journal of Applied Physics 83, 2072, 1998). So these values are this method's, and aren't known to be a real contact's.", "properties": {}}, "notes": ["with one cell, the barrier is that of the arrangement found, and another search could give a different one", "every interface is clean and at 0 K; the search lets the outer 3 to 4 Å of each crystal mix, which for a reactive metal can take up most or all of the contact, as that may be only 11 Å thick", "the search is short and can miss the lowest arrangement, and the barriers have no image lowering or band bending", "the k-mesh is shifted to leave out the zone's centre, so states at a band's very edge aren't sampled; a negative barrier means that the Fermi level lies in the band, and its size is rough", "VASP supplied the band edges' small steps from the k-mesh to the true extrema, and the spin–orbit shift"], "electron_barrier_eV": 4.05, "hole_barrier_eV": 1.25, "hse06_band_gap_eV": 5.3, "interface_energy_J_per_m2": 2.16, "interface_energy_with_no_reservoir_J_per_m2": 2.32, "values_are": "means over the cells", "cells_without_a_result": 0, "barrier_standard_error_eV": 0.14, "barrier_standard_error_is": "from the 0.14 eV by which such a contact's cells usually scatter", "chemical_potentials_against_the_elements_eV": {"C": 0.0, "Ti": -0.45, "Al": -0.45}, "cells": [{"contact_face": "(111)", "contact_strains_percent": [3.4, 1.9], "area_angstrom2": 43.9, "formula": "C144Al17Ti19", "electron_barrier_eV": 4.05, "hole_barrier_eV": 1.25, "interface_energy_J_per_m2": 2.16, "k_mesh": [6, 4, 1], "largest_force_eV_per_angstrom": 0.27, "relaxation_settled": true, "thickest_mixed_layer_angstrom": 0.0, "contact_atoms": 36, "contact_atoms_over_3.6_angstrom_from_the_semiconductors": 24, "structure_from_the_learned_potential": {"lattice_angstrom": [[5.035, 0.0, 0.0], [0.0, 8.722, 0.0], [-0.807, -3.886, 32.116]], "species": ["Al", "Al", "Ti", "Ti", "Al", "Ti", "Al", "Al", "Ti", "Ti", "Ti", "Ti", "C", "C", "C", "C", "C", "C", "C", "C", "C", "C", "C", "C", "C", "C", "C", "C", "C", "C", "C", "C", "C", "C", "C", "C", "C", "C", "C", "C", "C", "C", "C", "C", "C", "C", "C", "C", "C", "C", "C", "C", "C", "C", "C", "C", "C", "C", "C", "C", "C", "C", "C", "C", "C", "C", "C", "C", "C", "C", "C", "C", "C", "C", "C", "C", "C", "C", "C", "C", "C", "C", "C", "C", "C", "C", "C", "C", "C", "C", "C", "C", "C", "C", "C", "C", "C", "C", "C", "C", "C", "C", "C", "C", "C", "C", "C", "C", "C", "C", "C", "C", "C", "C", "C", "C", "C", "C", "C", "C", "C", "C", "C", "C", "C", "C", "C", "C", "C", "C", "C", "C", "C", "C", "C", "C", "C", "C", "C", "C", "C", "C", "C", "C", "C", "C", "C", "C", "C", "C", "C", "C", "C", "C", "C", "C", "Ti", "Al", "Ti", "Ti", "Al", "Al", "Ti", "Ti", "Ti", "Al", "Al", "Al", "Al", "Al", "Al", "Ti", "Ti", "Ti", "Al", "Al", "Al", "Ti", "Ti", "Ti"], "cartesian_positions_angstrom": [[2.401, 6.82, -12.693], [2.324, 0.953, -12.66], [4.886, 8.24, -12.702], [4.857, 2.404, -12.641], [2.403, 3.853, -12.552], [4.922, 5.292, -12.533], [3.947, 0.915, -10.543], [4.253, 6.84, -10.456], [1.462, 8.184, -10.329], [1.996, 5.525, -10.301], [1.43, 2.37, -10.314], [4.012, 3.772, -10.217], [2.508, 7.258, -8.516], [0.007, 7.289, -8.506], [1.272, 0.762, -8.496], [3.742, 5.113, -8.49], [2.544, 2.926, -8.468], [3.784, 0.741, -8.468], [0.027, 2.91, -8.468], [1.223, 5.084, -8.433], [1.255, 8.013, -8.013], [3.777, 8.005, -8.003], [2.492, 5.818, -7.983], [3.784, 3.652, -7.982], [2.533, 1.467, -7.978], [5.018, 5.83, -7.981], [0.013, 1.46, -7.978], [1.266, 3.651, -7.962], [1.263, 8.01, -6.424], [3.77, 7.997, -6.425], [5.022, 5.823, -6.423], [2.519, 1.47, -6.414], [5.04, 1.457, -6.415], [3.782, 3.643, -6.421], [2.509, 5.824, -6.419], [1.27, 3.632, -6.409], [1.251, 6.548, -5.915], [5.033, 0.003, -5.915], [2.518, 0.014, -5.915], [1.259, 2.19, -5.895], [0.003, 4.364, -5.909], [3.77, 6.544, -5.911], [2.521, 4.369, -5.908], [3.783, 2.192, -5.906], [1.256, 6.552, -4.365], [-0.002, 8.721, -4.365], [2.517, -0.005, -4.368], [1.259, 2.173, -4.358], [5.036, 4.368, -4.362], [3.778, 6.557, -4.364], [3.78, 2.181, -4.363], [2.52, 4.364, -4.362], [3.776, 5.098, -3.849], [1.26, 5.097, -3.854], [0.005, 7.275, -3.847], [3.773, 0.728, -3.852], [2.513, 7.269, -3.846], [1.259, 0.723, -3.852], [0.002, 2.911, -3.853], [2.518, 2.905, -3.854], [3.777, 5.088, -2.313], [1.259, 5.088, -2.313], [0.0, 7.268, -2.313], [3.777, 0.727, -2.313], [2.518, 7.268, -2.313], [1.259, 0.727, -2.313], [0.0, 2.907, -2.313], [2.518, 2.907, -2.313], [0.0, 5.814, -1.799], [2.518, 5.814, -1.799], [1.259, 7.995, -1.799], [0.0, 1.454, -1.799], [3.777, 7.995, -1.799], [2.518, 1.454, -1.799], [1.259, 3.634, -1.799], [3.777, 3.634, -1.799], [0.0, 5.814, -0.257], [2.518, 5.814, -0.257], [1.259, 7.995, -0.257], [0.0, 1.454, -0.257], [3.777, 7.995, -0.257], [2.518, 1.454, -0.257], [1.259, 3.634, -0.257], [3.777, 3.634, -0.257], [1.259, 6.541, 0.257], [3.777, 6.541, 0.257], [2.518, 8.722, 0.257], [1.259, 2.18, 0.257], [0.0, 0.0, 0.257], [3.777, 2.18, 0.257], [2.518, 4.361, 0.257], [0.0, 4.361, 0.257], [1.259, 6.541, 1.799], [3.777, 6.541, 1.799], [2.518, 8.722, 1.799], [1.259, 2.18, 1.799], [0.0, 0.0, 1.799], [3.777, 2.18, 1.799], [2.518, 4.361, 1.799], [0.0, 4.361, 1.799], [2.518, 7.268, 2.313], [0.0, 7.268, 2.313], [3.777, 0.727, 2.313], [2.518, 2.907, 2.313], [1.259, 0.727, 2.313], [0.0, 2.907, 2.313], [3.777, 5.088, 2.313], [1.259, 5.088, 2.313], [2.517, 7.269, 3.853], [0.001, 7.27, 3.856], [3.778, 0.728, 3.845], [2.52, 2.907, 3.852], [1.258, 0.723, 3.852], [-0.002, 2.91, 3.848], [3.78, 5.087, 3.853], [1.259, 5.084, 3.848], [3.776, 7.998, 4.36], [2.517, 5.81, 4.357], [2.517, 1.453, 4.36], [3.777, 3.634, 4.361], [1.259, 7.995, 4.358], [0.003, 5.813, 4.358], [1.259, 3.632, 4.359], [0.001, 1.457, 4.358], [3.776, 7.997, 5.902], [5.038, 5.812, 5.903], [2.518, 1.453, 5.901], [1.26, 7.997, 5.903], [3.778, 3.632, 5.907], [2.518, 5.817, 5.901], [5.034, 1.454, 5.906], [1.258, 3.634, 5.905], [1.259, 6.54, 6.41], [3.779, 6.541, 6.411], [2.519, 0.006, 6.41], [1.264, 2.179, 6.41], [3.772, 2.179, 6.41], [-0.0, 4.359, 6.412], [5.034, 8.722, 6.417], [2.519, 4.362, 6.41], [3.775, 6.544, 7.975], [1.262, 6.541, 7.972], [2.519, 8.711, 7.97], [1.252, 2.186, 7.971], [3.784, 2.183, 7.971], [-0.002, 4.356, 7.975], [5.036, 0.005, 7.985], [2.513, 4.367, 7.998], [2.515, 7.261, 8.45], [0.003, 2.904, 8.448], [5.038, 7.263, 8.468], [1.267, 0.734, 8.47], [3.772, 0.727, 8.475], [1.246, 5.092, 8.478], [3.78, 5.094, 8.473], [2.519, 2.903, 8.47], [0.008, 8.68, 10.214], [5.026, 5.783, 10.257], [2.538, 4.387, 10.276], [2.523, 1.42, 10.283], [0.026, 2.86, 10.511], [2.529, 7.32, 10.516], [4.235, 7.237, 12.57], [4.266, 4.354, 12.606], [4.243, 1.417, 12.618], [1.639, 0.023, 12.58], [1.741, 2.897, 12.613], [1.722, 5.783, 12.615], [3.341, 5.807, 14.877], [3.344, 8.703, 14.894], [3.348, 2.889, 14.901], [0.83, 7.253, 14.881], [0.834, 1.442, 14.931], [0.826, 4.344, 14.9], [4.961, 5.812, 17.158], [4.983, 8.712, 17.212], [4.975, 2.877, 17.193], [2.449, 7.259, 17.166], [2.487, 1.43, 17.203], [2.439, 4.354, 17.155]]}, "structure_relaxed_in_r2scan": {"lattice_angstrom": [[5.035, 0.0, 0.0], [0.0, 8.722, 0.0], [-0.85, -3.822, 32.081]], "species": ["Al", "Al", "Ti", "Ti", "Al", "Ti", "Al", "Al", "Ti", "Ti", "Ti", "Ti", "C", "C", "C", "C", "C", "C", "C", "C", "C", "C", "C", "C", "C", "C", "C", "C", "C", "C", "C", "C", "C", "C", "C", "C", "C", "C", "C", "C", "C", "C", "C", "C", "C", "C", "C", "C", "C", "C", "C", "C", "C", "C", "C", "C", "C", "C", "C", "C", "C", "C", "C", "C", "C", "C", "C", "C", "C", "C", "C", "C", "C", "C", "C", "C", "C", "C", "C", "C", "C", "C", "C", "C", "C", "C", "C", "C", "C", "C", "C", "C", "C", "C", "C", "C", "C", "C", "C", "C", "C", "C", "C", "C", "C", "C", "C", "C", "C", "C", "C", "C", "C", "C", "C", "C", "C", "C", "C", "C", "C", "C", "C", "C", "C", "C", "C", "C", "C", "C", "C", "C", "C", "C", "C", "C", "C", "C", "C", "C", "C", "C", "C", "C", "C", "C", "C", "C", "C", "C", "C", "C", "C", "C", "C", "C", "Ti", "Al", "Ti", "Ti", "Al", "Al", "Ti", "Ti", "Ti", "Al", "Al", "Al", "Al", "Al", "Al", "Ti", "Ti", "Ti", "Al", "Al", "Al", "Ti", "Ti", "Ti"], "cartesian_positions_angstrom": [[2.435, 6.798, -12.662], [2.35, 0.927, -12.626], [4.94, 8.188, -12.678], [4.867, 2.382, -12.618], [2.419, 3.804, -12.547], [4.952, 5.251, -12.525], [3.973, 0.898, -10.499], [4.246, 6.771, -10.422], [1.444, 8.125, -10.322], [1.942, 5.47, -10.355], [1.427, 2.342, -10.322], [4.011, 3.766, -10.231], [2.513, 7.239, -8.5], [-0.003, 7.264, -8.499], [1.27, 0.752, -8.496], [3.744, 5.092, -8.472], [2.54, 2.91, -8.476], [3.781, 0.722, -8.472], [0.033, 2.888, -8.474], [1.223, 5.064, -8.44], [1.256, 7.993, -8.023], [3.773, 7.99, -8.007], [2.493, 5.8, -7.976], [3.783, 3.627, -7.99], [2.533, 1.452, -7.989], [5.02, 5.807, -7.993], [0.006, 1.444, -7.981], [1.265, 3.631, -7.974], [1.262, 7.993, -6.435], [3.772, 7.98, -6.435], [5.025, 5.811, -6.425], [2.518, 1.454, -6.423], [5.041, 1.45, -6.418], [3.785, 3.63, -6.414], [2.509, 5.809, -6.418], [1.265, 3.626, -6.412], [1.255, 6.538, -5.925], [5.034, -0.007, -5.931], [2.519, -0.003, -5.926], [1.262, 2.178, -5.905], [0.004, 4.356, -5.91], [3.769, 6.532, -5.913], [2.517, 4.356, -5.908], [3.778, 2.172, -5.912], [1.254, 6.544, -4.376], [-0.0, 8.717, -4.38], [2.518, -0.005, -4.374], [1.26, 2.177, -4.363], [5.036, 4.358, -4.364], [3.776, 6.539, -4.369], [3.778, 2.175, -4.365], [2.519, 4.354, -4.362], [3.775, 5.085, -3.856], [1.26, 5.088, -3.859], [-0.002, 7.267, -3.857], [3.778, 0.719, -3.859], [2.517, 7.264, -3.859], [1.258, 0.721, -3.857], [-0.001, 2.902, -3.854], [2.52, 2.901, -3.853], [3.777, 5.088, -2.313], [1.259, 5.088, -2.313], [0.0, 7.268, -2.313], [3.777, 0.727, -2.313], [2.518, 7.268, -2.313], [1.259, 0.727, -2.313], [0.0, 2.907, -2.313], [2.518, 2.907, -2.313], [0.0, 5.814, -1.799], [2.518, 5.814, -1.799], [1.259, 7.995, -1.799], [0.0, 1.454, -1.799], [3.777, 7.995, -1.799], [2.518, 1.454, -1.799], [1.259, 3.634, -1.799], [3.777, 3.634, -1.799], [0.0, 5.814, -0.257], [2.518, 5.814, -0.257], [1.259, 7.995, -0.257], [0.0, 1.454, -0.257], [3.777, 7.995, -0.257], [2.518, 1.454, -0.257], [1.259, 3.634, -0.257], [3.777, 3.634, -0.257], [1.259, 6.541, 0.257], [3.777, 6.541, 0.257], [2.518, 8.722, 0.257], [1.259, 2.18, 0.257], [0.0, 0.0, 0.257], [3.777, 2.18, 0.257], [2.518, 4.361, 0.257], [0.0, 4.361, 0.257], [1.259, 6.541, 1.799], [3.777, 6.541, 1.799], [2.518, 8.722, 1.799], [1.259, 2.18, 1.799], [0.0, 0.0, 1.799], [3.777, 2.18, 1.799], [2.518, 4.361, 1.799], [0.0, 4.361, 1.799], [2.518, 7.268, 2.313], [0.0, 7.268, 2.313], [3.777, 0.727, 2.313], [2.518, 2.907, 2.313], [1.259, 0.727, 2.313], [0.0, 2.907, 2.313], [3.777, 5.088, 2.313], [1.259, 5.088, 2.313], [2.518, 7.268, 3.858], [-0.003, 7.267, 3.852], [3.776, 0.729, 3.858], [2.519, 2.908, 3.856], [1.258, 0.724, 3.855], [-0.001, 2.904, 3.862], [3.775, 5.09, 3.853], [1.261, 5.084, 3.855], [3.778, 7.997, 4.366], [2.517, 5.814, 4.367], [2.515, 1.454, 4.366], [3.776, 3.638, 4.369], [1.256, 7.992, 4.37], [0.002, 5.813, 4.364], [1.26, 3.632, 4.371], [0.001, 1.45, 4.371], [3.773, 7.994, 5.914], [5.034, 5.812, 5.904], [2.518, 1.454, 5.91], [1.259, 7.992, 5.916], [3.776, 3.635, 5.92], [2.52, 5.813, 5.915], [5.033, 1.455, 5.921], [1.26, 3.63, 5.921], [1.257, 6.536, 6.414], [3.781, 6.54, 6.417], [2.515, 0.002, 6.416], [1.261, 2.176, 6.422], [3.773, 2.181, 6.424], [0.001, 4.363, 6.422], [5.035, 8.72, 6.422], [2.516, 4.36, 6.428], [3.769, 6.542, 7.97], [1.264, 6.541, 7.966], [2.515, 8.712, 7.979], [1.258, 2.18, 7.99], [3.778, 2.185, 7.993], [-0.003, 4.356, 7.98], [5.034, -0.002, 8.005], [2.515, 4.359, 8.017], [2.513, 7.26, 8.445], [0.003, 2.913, 8.455], [5.041, 7.244, 8.472], [1.27, 0.725, 8.488], [3.76, 0.728, 8.486], [1.243, 5.101, 8.487], [3.785, 5.1, 8.486], [2.516, 2.898, 8.502], [-0.035, 8.677, 10.238], [4.999, 5.807, 10.269], [2.538, 4.389, 10.284], [2.503, 1.428, 10.33], [0.007, 2.866, 10.481], [2.49, 7.299, 10.487], [4.144, 7.267, 12.591], [4.204, 4.374, 12.62], [4.233, 1.424, 12.605], [1.607, 0.021, 12.568], [1.7, 2.913, 12.598], [1.638, 5.806, 12.583], [3.316, 5.823, 14.886], [3.32, 8.73, 14.9], [3.323, 2.907, 14.907], [0.81, 7.274, 14.86], [0.798, 1.466, 14.94], [0.801, 4.358, 14.873], [4.928, 5.835, 17.14], [4.96, 8.725, 17.184], [4.953, 2.903, 17.172], [2.428, 7.281, 17.148], [2.461, 1.451, 17.198], [2.398, 4.382, 17.162]]}}], "notes_on_the_results": {"notes": ["the search could add or remove atoms at the chemical potentials given, as if from a reservoir, and the interface energy includes what that gained; had the two crystals been their only source, with pure elements left over, the same cells would give 2.32 J/m², or less if those elements reacted in turn"]}, "run_times": ["structure search with the learned potential PET-MAD, 3 runs (180 to 269 atoms): 798 to 1,520 s each on 16 vCPUs (AMD EPYC, Intel Xeon).", "r²SCAN relaxation in our DFT code (180 atoms): 294 s on 16 vCPUs (AMD EPYC).", "r²SCAN single point in our DFT code (180 atoms): 623 s on 16 vCPUs (Intel Xeon)."]}